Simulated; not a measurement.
{"material": "amorphous Si₇₅Zr₂₅ oxynitride with 56% N", "nominal_atomic_percent": {"N": 34.15, "O": 26.83, "Si": 29.27, "Zr": 9.76}, "how_its_cells_were_made": "The learned potential PET-MAD-S 1.6 cooled 6 melts of about 100 atoms (starting temperature 3700 to 4300 K) at 81 to 96 K/ps, with its pressure corrected to DFT's, to 45% of their starting temperature, and then to 300 K in a few ps. VASP, in r²SCAN+rVV10 without spin, then relaxed each glass's atoms and volume at 0 K. Springs kept the hot anions from pairing. So fast a quench leaves more disorder than a real glass has, and the composition may really crystallise or unmix.", "cell": "Number 6 of 6. One cell's values scatter about the glass's.", "atoms_in_the_cell": {"N": 34, "O": 25, "Si": 29, "Zr": 9}, "structure": {"method": "A learned potential's quench, last relaxed in r²SCAN+rVV10 by our DFT code.", "cubic_cell_side_angstrom": 10.483, "positions_angstrom": {"N": [[0.52, 8.72, 2.22], [5.33, 5.35, 5.47], [6.85, 8.57, 9.87], [2.41, 6.26, 5.62], [5.11, 9.65, 1.59], [5.46, 2.6, 4.47], [9.32, 7.76, 0.11], [3.61, 7.68, 0.04], [6.42, 2.62, 9.21], [1.23, 3.68, 4.75], [5.18, 4.94, 8.64], [8.65, 2.86, 0.26], [3.53, 4.41, 3.54], [1.1, 6.12, 3.28], [2.81, 1.2, 5.31], [7.89, 6.61, 5.28], [4.18, 2.14, 1.72], [1.24, 0.7, 3.24], [3.72, 4.77, 0.75], [8.09, 9.43, 1.84], [5.25, 10.27, 5.8], [2.69, 5.45, 8.95], [4.53, 0.4, 9.69], [7.45, 4.48, 7.13], [8.83, 7.07, 2.92], [8.46, 7.38, 8.14], [8.8, 3.56, 4.65], [3.25, 8.16, 2.94], [1.21, 5.96, 0.45], [2.71, 10.1, 0.98], [1.65, 8.87, 4.94], [6.51, 0.46, 3.64], [1.42, 3.56, 2.01], [7.64, 5.34, 10.05]], "O": [[9.57, 4.74, 1.87], [6.24, 7.99, 3.76], [1.48, 2.52, 7.19], [9.38, 2.61, 7.27], [3.63, 2.79, 9.37], [10.15, 5.74, 6.11], [0.26, 0.65, 0.82], [3.06, 7.85, 7.44], [3.53, 3.77, 6.12], [7.01, 4.04, 1.97], [0.85, 3.55, 9.66], [4.69, 1.75, 7.29], [0.41, 7.9, 7.14], [8.44, 9.29, 4.45], [10.35, 5.68, 8.58], [8.56, 0.59, 9.6], [8.32, 9.8, 7.36], [6.7, 0.88, 0.8], [7.33, 1.76, 6.15], [0.22, 0.64, 8.31], [1.04, 9.01, 9.49], [8.92, 1.25, 3.06], [5.94, 7.05, 7.1], [0.18, 0.85, 5.58], [2.87, 10.3, 7.47]], "Si": [[1.06, 5.11, 9.42], [2.24, 2.8, 5.8], [8.23, 3.17, 6.21], [2.11, 5.14, 4.36], [6.75, 4.34, 8.74], [0.14, 1.61, 7.03], [8.09, 10.38, 3.27], [4.61, 4.01, 4.82], [3.92, 4.35, 9.57], [9.36, 8.18, 1.74], [2.88, 6.19, 0.15], [6.74, 5.83, 6.2], [7.84, 7.78, 4.08], [1.5, 0.14, 4.8], [1.85, 7.74, 6.27], [4.14, 0.62, 0.87], [3.66, 8.65, 1.4], [9.82, 6.63, 7.39], [3.19, 3.63, 1.99], [6.73, 9.59, 0.81], [8.0, 7.07, 9.8], [4.87, 1.85, 8.89], [1.59, 7.91, 3.35], [3.87, 0.58, 6.5], [0.73, 5.12, 1.82], [1.18, 10.27, 1.82], [8.2, 4.36, 0.91], [6.17, 1.21, 5.18], [7.55, 1.74, 10.13]], "Zr": [[9.41, 5.47, 4.32], [10.32, 1.93, 9.94], [4.02, 5.97, 7.08], [9.62, 9.26, 8.94], [2.87, 9.29, 9.17], [4.92, 9.3, 3.86], [6.78, 8.83, 7.74], [6.15, 2.33, 2.55], [0.05, 2.47, 3.39]]}}, "density": {"method": "The volume that VASP's r²SCAN+rVV10 gave after the learned potential's quench.", "known_error": "It was 4% from the measured density (root mean square) in 45 oxide glasses and dense films.", "g_per_cm3": 3.62}, "thermal_conductivity": {"method": "Calculated by the harmonic theory of Allen and Feldman, in r²SCAN+rVV10 without spin, by our plane-wave PAW DFT code. That relaxed the cell's atoms again at its volume, to 0.003 eV/Å, and found its force constants by perturbation theory, at 500 eV and Γ. They were interpolated to 4×4×4 wavevectors, with the long-ranged forces of the Born charges. A mode's diffusivity sums its couplings to the others by the heat flux, and we gave that sum's delta function a Gaussian's standard deviation of 1.6 meV, which is four spacings of the lower half of the modes. The modes have Bose–Einstein statistics, and the structure is frozen at every temperature. Anharmonicity, the long free paths of sound waves, any electrons' heat and a film's interfaces are left out.", "known_error": "It usually reads low, and it failed its check on films. For about 55 bulk oxide glasses at room temperature, it gave a median 0.8 of the measured value, and 0.65 to 1.1 for eight in ten. About a quarter of those were measured as diffusivities, which we multiplied by our own heat capacities. For 19 oxide and nitride films the median was 0.8 too, but that range was 0.5 to 1.6, and it predicted the changes between one laboratory's films no better than assuming none. In–Zn and In–Ga–Zn oxides read 0.45 to 0.75, and no oxide of Hf or Zr could be checked. Other temperatures are nearly unchecked, and the cold values can be much lower still, as Si₃N₄'s was at 100 K.", "at_300_k_w_per_m_k": 0.966, "along_x_y_and_z_at_300_k_w_per_m_k": [0.923, 1.05, 0.926], "by_temperature_w_per_m_k": {"100 K": 0.406, "150 K": 0.608, "200 K": 0.761, "250 K": 0.877, "300 K": 0.966, "400 K": 1.09, "500 K": 1.16, "600 K": 1.21}}, "dielectric_response": {"method": "Perturbation theory in r²SCAN+rVV10 by our DFT code, on a shifted 2×2×2 mesh, with the ions' part from the harmonic modes at Γ. One soft mode can dominate that part in a cell.", "known_error": "These weren't themselves checked against measurements. In 356 oxide cells both constants were a median 2% above those of a method in VASP, whose static constant erred by about 25% against measured oxides. That one was 1.6 to 1.8 times too high for five of nine films with much La or Zr, and only 0.4 to 0.6 of the four highest measured constants, those of Nb₂O₅, SrTa₂O₆, LaLuO₃ and a bismuth borate.", "electronic_dielectric_constant": 4.13, "static_dielectric_constant": 11.1, "mean_born_charges_e": {"N": -2.5, "O": -2.14, "Si": 3.34, "Zr": 4.61}}, "run_times": ["r²SCAN+rVV10 relaxation, perturbation theory with a field and Allen–Feldman sums in our DFT code (97 atoms): 303 s on 16 vCPUs (AMD EPYC)."]}